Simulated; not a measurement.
{"formula": "Ag2PO3F", "space_group": "C2/c", "property": "point defect", "of": {"defect": "C on O's site", "site": ["O", "8f", 0.1839, 0.3364, 0.3176]}, "method": {"name": "r²SCAN supercell at one k-point, searched from several starting structures in PBEsol, corrected for its size, and set against HSE06's band edges", "program": "VASP 6.6.1, with our DFT code for the band edges and the permittivity, and pydefect 0.10.1 for the correction", "known_error": "Twenty-four acceptors' levels were 0.26 eV from measured ones on average, and mostly too deep; formation energies were 0.5 eV off for Schottky and Frenkel pairs, nearly all in halides, and a like calculation of neutral oxygen vacancies was 0.8 eV off."}, "notes": ["F₂ and O₂ are taken as no richer than at 1000 K and 1 bar, and all else is at 0 K.", "The remaining notes are on the crystal's structure and ground state.", "r²SCAN puts Cu's and Ag's filled d levels too high, so such a compound's gap is typically 0.8 to 1.5 eV too narrow, and can close."], "caution": "Some of these results are doubtful; see the notes after them.", "values": {"host_band_gap_eV": 2.67, "stable_charges": [1, 0, -1, -2], "transition_levels": [{"charges": "+1/0", "above_valence_band_eV": 0.98, "below_conduction_band_eV": 1.69}, {"charges": "0/-1", "above_valence_band_eV": 1.85, "below_conduction_band_eV": 0.82}, {"charges": "-1/-2", "above_valence_band_eV": 2.58, "below_conduction_band_eV": 0.09}], "formation_energy_with_fermi_level_at_valence_band_top_eV": {"+1": 5.18, "0": 6.16, "-1": 8.01, "-2": 10.6}, "formation_energy_with_fermi_level_in_mid_gap_eV": 6.16, "growth_for_these_energies": {"favours_the_defect": "most", "chemical_potentials_from_elements_at_0_K_eV": {"C": -1.43, "O": -1.33}, "in_equilibrium_with": ["elemental Ag", "solid Ag₃PO₄ (structure by analogy)", "solid CO₂ from the Materials Project", "solid AgPO₃ from the Materials Project"]}, "unpaired_electrons": {"+1": 1, "0": null, "-1": 1, "-2": 0}, "capture_of_a_carrier": {"charge_before": 1, "captures": "electron", "zero_phonon_line_eV": 1.69, "relaxation_energy_eV": 0.42, "mean_phonon_energy_meV": 56, "huang_rhys_factor": null, "classical_barrier_to_nonradiative_capture_eV": 0.96, "emission_peak_if_radiative_eV": 1.27, "emission_width_at_300_K_eV": 0.41}}, "structure": {"cell": {"a": 9.35, "b": 5.446, "c": 14.825, "beta": 84.83}, "sites": [["Ag", "4a", 0, 0, 0], ["Ag", "4e", 0, 0.0336, 0.25], ["Ag", "8f", 0.1255, 0.4466, 0.6768], ["P", "8f", 0.1947, 0.4506, 0.883], ["O", "8f", 0.0802, 0.2547, 0.8751], ["O", "8f", 0.1539, 0.1491, 0.1146], ["O", "8f", 0.1839, 0.3364, 0.3176], ["F", "8f", 0.1571, 0.4339, 0.4805]], "relaxed_in": "r²SCAN", "starting_structure": "a measured one from the Crystallography Open Database"}, "ground_state": {"method": "r²SCAN", "program": "our DFT code", "energy_above_hull_meV_per_atom": 4, "magnetic_order": "none"}, "notes_on_the_results": {"notes": ["Charges from +2 to −2 were calculated, in a supercell of 112 atoms whose images lie 10.8 Å apart. There, at one mean-value k-point, away from Γ, VASP relaxed 18 defect structures with PBEsol, and then, with r²SCAN, the best at each charge that the defect held. A relaxation stops, often at its first step in the second functional, once it is predicted to gain under 4 meV more in the first or 8 meV in the second, and that gain is counted. One that runs out of steps may have up to 50 meV left. The size correction (after Kumagai and Oba) uses a static permittivity of 7.5 to 9.1 by axis. Of two sites it is on the one that is lowest at a charge of −2, by 0.54 eV in PBEsol. Its other charges were started only there, and on another site its levels may differ.", "Aligned by the mean electrostatic potential, HSE06's valence-band top lies 0.93 eV below r²SCAN's, and its conduction-band bottom 0.41 eV above r²SCAN's, whose gap is 1.33 eV with the supercell's settings. Unless it is said below, a deep level stays put while those edges move, so its depth changes by that edge's shift.", "At a charge of −2, it has 1 P at 1.71 Å and 4 Ag at 2.14 to 2.18 Å, where O had 1 P at 1.52 Å, and lies 0.6 Å off the site, and one Ag atom has moved 1.2 Å towards the defect's site. At a charge of −1, with one unpaired electron and 48% of the atoms' spin on one C and one Ag, it has 1 P at 1.73 Å and 4 Ag at 2.15 to 2.23 Å, where O had 1 P at 1.52 Å, and lies 0.5 Å off the site, and 2 Ag atoms have moved 0.8 to 0.9 Å towards the defect's site. At a charge of 0, with two unpaired electrons and 39% of the atoms' spin on one C and one Ag, it has 1 P at 1.74 Å and 4 Ag at 2.16 to 2.21 Å, where O had 1 P at 1.52 Å, and lies 0.6 Å off the site, and 2 Ag atoms have moved 0.7 to 0.9 Å towards the defect's site. At a charge of +1, with one unpaired electron and 58% of the atoms' spin on one C and two Ag, it has 1 P at 1.75 Å and 4 Ag at 2.14 to 2.22 Å, where O had 1 P at 1.52 Å, and lies 0.6 Å off the site, and one Ag atom has moved 1.0 Å towards the defect's site.", "These energies put the crystal 4 meV per atom above its competing phases of other formulas, which is within the functional's error, so it is taken as level with them, which narrows the chemical potentials' range or fixes them.", "At a charge of +1 the defect can capture an electron from the conduction-band bottom, which frees 1.69 eV. The atoms then move, by 4.6 amu^½ Å in mass-weighted distance, and give 0.42 eV to phonons, so the emission peaks at 1.27 eV. Of that relaxation, 0.25 eV is the correction for the cell's size, mostly for the ions' polarisation beyond it. The motion and its forces are only those within the cell. By the forces that set off that motion, the phonons' mean energy is 56 meV, and so the Huang–Rhys factor is 7.5. That makes the band 0.36 eV wide at half its height in the cold, and 0.41 eV at 300 K. The two states' parabolas cross 0.96 eV up, which is the classical barrier to capture without light. Any error in HSE06's gap passes into these energies. Stiff modes rule the phonons' mean energy, and far softer ones the atoms' motion, so that Huang–Rhys factor can't be trusted. In our tests in GaN, this method's emission peaks were 0.15 to 0.9 eV too low.", "It didn't settle on every site, so a lower one may have been missed. The spin isn't settled, since with no unpaired electrons the charge of 0 lies only about 0.14 eV higher than with two. That near the conduction-band bottom, and at so high a charge, (−1/−2) may not lie in the gap at all, given the error of the correction for the cell's size. Not every starting structure settled in the search for a distortion that traps a hole at a charge of −2, so a lower state at a charge of −1 may have been missed.", "These further numbers aren't settled. At a charge of −1 the search for a trapped hole found one that is bound by 2.22 eV, but its level reached the gap's other edge, where this method can't follow it. The distortion that traps the hole costs 0.40 eV, so that its light would peak at 0.06 eV.", "With the Fermi level at the valence-band top, the formation energy is 6.54 eV at a charge of +2. By these runs that charge is never stable, and in a larger cell the defect may not keep it.", "The level (−1/−2) lies inside r²SCAN's own conduction band, and would leave the gap if it moved with that edge to HSE06's. By this method, the last hole at a charge of +1 is bound hardly more deeply, if at all, than one that traps itself in the perfect crystal, which gains 0.93 eV with its self-interaction avoided. So it may belong or pass to the host, and that charge may not be stable. Each charge's spin was chosen at a k-point that splits degenerate levels, and in PBEsol unless another came close there, so a higher one may be the true one. Only the nearest neighbours are listed, so longer bonds may be left out. HSE06 often makes so wide a gap too narrow, by a few tenths of an eV or, in the widest, by over 2 eV, so levels may lie further from one edge or both than is given, and one just inside the true gap may be missed. The edges' error also passes into the formation energies of charged states, and of those with a shallow or localised carrier."]}, "run_times": {"this_property": ["Our DFT code, r²SCAN single point (28 atoms, 24 k-points): 15 s on 4 vCPUs (AMD EPYC).", "Our DFT code, HSE06 single point with band energies (28 atoms, 42 k-points, bands at 2 k-points): 7.6 min on 16 vCPUs (AMD EPYC).", "Our DFT code, r²SCAN single point with band energies (28 atoms, 54 k-points, bands at 4 k-points): 11 s on 16 vCPUs (AMD EPYC).", "Our DFT code, r²SCAN DFPT Γ-point phonons, permittivity and Born charges with their ground state (28 atoms, 72 k-points, further k-points of its own for the field's response): 6.0 min on 16 vCPUs (AMD EPYC).", "pydefect, finite-size charge corrections, 26 runs: 2 to 5 s each on 4 vCPUs, summing to 74 s.", "Its runs, timed or not, include those on the perfect crystal, and any on an element, but not those behind its hull of competing phases."]}}